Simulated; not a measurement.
{"formula": "Rb3CeSc2S6", "space_group": "C2/m", "property": "refractive index and optical absorption", "method": {"name": "r²SCAN+rVV10 by independent particles, moved to HSE06's gap, without excitons, local fields, phonons or spin–orbit coupling", "program": "dft", "known_error": "We have no test on magnets, and in our tests on 54 other crystals with direct gaps over 1.2 eV, it missed the refractive index measured below the gap by 3% on average."}, "notes": ["Spin–orbit coupling, which is left out, splits a partly filled f shell, and may change the gap and this spectrum markedly.", "The onsets share the error of HSE06's gap. We have no test on such magnets, and in our tests on 44 magnetic insulators of 3d metals HSE06 missed the measured gap by 0.7 eV on average.", "Coordinates of k are in the reciprocal axes of the conventional cell.", "The remaining notes are on the crystal's structure and ground state.", "r²SCAN leaves the 4f electron of trivalent Ce at the Fermi level, which can make an insulator a metal. A partly filled 4f shell has several states in r²SCAN, and a calculation can end in one that is up to 0.1 eV per atom above the lowest.", "Beside the open 4f shell of trivalent Ce, Eu or Yb, the gap in r²SCAN+rVV10 usually opens at the 4f levels, and was 4 to 8 times too narrow in our tests on five oxides.", "r²SCAN+rVV10 can choose the wrong magnetic order, or give one to a crystal that really has none."], "caution": "Some of these results are doubtful; see the notes after them.", "values": {"refractive_index_at_long_wavelengths": 2.06, "electronic_permittivity": 4.26, "refractive_index_at_589_nm": 2.13, "refractive_index_at_589_nm_by_polarisation": {"perpendicular to the ab plane": 2.05, "along a": 2.17, "along b": 2.17}, "birefringence_at_long_wavelengths": 0.093, "birefringence_at_589_nm": 0.114, "abbe_number": null, "onset_of_direct_absorption_at_1_per_μm_eV": 2.73, "onset_above_band_gap_eV": 0.07, "onset_of_direct_absorption_at_10_per_μm_eV": 5.24, "direct_absorption_at_589_nm_per_μm": 0, "efficiency_of_an_ideal_solar_cell_0.5_μm_thick_by_direct_absorption_percent": 6.5}, "structure": {"cell": {"a": 6.879, "b": 11.914, "c": 7.916, "beta": 106.89}, "sites": [["Rb", "2a", 0, 0, 0], ["Rb", "4g", 0, 0.3378, 0], ["Ce", "2d", 0, 0.5, 0.5], ["Sc", "4h", 0, 0.167, 0.5], ["S", "4i", 0.207, 0, 0.6875], ["S", "8j", 0.241, 0.3222, 0.6892]], "relaxed_in": "r²SCAN+rVV10", "starting_structure": "a calculated one from the Alexandria database"}, "ground_state": {"method": "r²SCAN+rVV10", "program": "dft", "energy_above_hull_meV_per_atom": 22, "magnetic_order": "ferromagnetic", "kind_of_order_is_decided_in_this_method": false}, "notes_on_the_results": {"notes": ["Every transition is moved up by 2.23 eV, which makes the least direct gap 2.66 eV, as in HSE06. That is also its band gap.", "The transition across r²SCAN+rVV10's least direct gap, at the zone-boundary point k = (0, 1, 0), is weak: its Kane energy 2|p|²/m is 0.01 eV, as a mean over polarisations. The first transition at that point whose mean Kane energy is 1 eV or more lies 2.52 eV higher.", "Some polarisation reaches 1 per μm at 2.70 eV, but from 3.80 to 4.75 eV none does, and only at 4.83 eV do they all. The first polarisation lies at 10° from a and the last along b, 90° apart. In between, the strongest absorption falls back to 0.05 per μm, at 4.30 eV.", "Up to 10 eV, the mean ε₂, smoothed by 0.1 eV, has peaks of 0.26 at 3.0 eV, 7.5 at 5.6 eV and 6.6 at 7.6 eV.", "The mean index rises by 0.0617 from 656 to 486 nm, for an Abbe number of 18.3, which doesn't count, since the crystal absorbs at or near those wavelengths.", "Sunlight (AM1.5G) offers 4.4 mA/cm² above the band gap of 2.66 eV, of which a film 500 nm thick on a mirror, with no reflection at its front, absorbs 3.0. With only the radiative loss of a perfect absorber with that gap, a film's efficiency would be 6.5%. That is as uncertain as the absorption near the edge.", "The shift exceeds the gap that it corrects, so the strength of the absorption near the edge is uncertain. Where that absorption is strong, the index is uncertain too, even at long wavelengths. In a magnet one shift for all transitions is crude, and those within an ion's own shell, which colour many such crystals, are missing. r²SCAN+rVV10 misplaces the f levels of Ce, so the transitions from or to them are unreliable.", "A weaker band lies below the main absorption, and the onset at 1 per μm may be either's.", "The remaining notes are on the crystal's structure and ground state.", "The magnetic order is undecided, since the lowest states are too close to rank with confidence."]}, "run_times": {"this_property": ["HSE06 single point with band energies (12 atoms, 3×3×3 k-mesh, bands at 5 k-points, spin-polarised): 3.8 min on 16 vCPUs (Intel Xeon).", "r²SCAN+rVV10 single point with independent-particle optics, 2 runs (12 atoms, 192 k-points, spin-polarised): 73 s (1 k-point for the optics, 38 empty bands) and 9.1 min (79 empty bands, k·p interpolation between the k-points) on 16 vCPUs (Intel Xeon).", "Together these used 3.7 vCPU-hours."]}}